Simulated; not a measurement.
{"step": "CH3O* → HCHO* + H*", "face": "NiAl(110)", "about": "Part of a network of reactions for the thermal atomic layer deposition of NiAl on itself. The slab was cut from the crystal at rev-vdW-DF2's lattice (a = 2.881 Å), and is 6.2 Å thick, with its lowest 50% of atoms held and Al and Ni outermost. In rev-vdW-DF2 it had the lowest surface energy of 8 endings of 5 low-index faces that aren't polar, each in its smallest cell, at chemical potentials midway between those of the film's equilibria with its two neighbouring solids. In rev-vdW-DF2's tests of this slab with Cl, CO and an adatom, a finer k-mesh than the energies' moved an energy of adsorption by up to 0.02 eV (1.2%), a wider cell (where the site was the same) by 0.01 eV (1.1%), and more held layers by 0.04 eV (2.9%), where the percentages are of those energies' mean size.", "method": "Plane-wave PAW DFT in our DFT code. rev-vdW-DF2 made the structures and vibrations, from starts that learned potentials proposed, and r²SCAN+rVV10, optB88-vdW and RPBE are single points on those structures. optB88-vdW is close kin to rev-vdW-DF2, so their agreement shows little, and RPBE has no dispersion, so it binds large fragments too weakly. A star marks what is adsorbed. Each fragment is alone in its cell on a clean face, where a film that grows is crowded and rough. Energies are electronic, with no zero-point energy unless they say so. The slab is Al32Ni32, with its lowest 32 atoms held, in a cell of 0.94 nm² by 22.5 Å, with a dipole correction. Its k-mesh is 2×2 shifted for structures and 3×3 for energies, which are extrapolated from a Gaussian smearing of 0.2 eV. Each energy had a search for lower electronic states. rev-vdW-DF2's also tested for a magnet, and the other methods have spin only where it found one. Wavenumbers are with the slab held still, so by the reduced mass the stretch of a bond to one of its atoms is too low, by up to about half where that atom is much the lighter. Reactants and products are each at their lowest found, and apart, from runs that aren't among those timed here. Atoms count as bonded within 1.22 times the sum of their covalent radii plus 0.1 Å, and hollows of different stacking aren't told apart.", "search": "The learned potential PET-MAD began 18 scans and 40 guesses with the bonds half made, and refined the lowest, which it also tried at 24 other places. Another learned potential climbed from 32 copies of the lowest tops. DFT tried 4 of the lowest paths, and a lower one may exist. Moves between sites and conformers are taken to be faster than the step. One calculator jumped between all these structures, which is the likely cause of any warning on its trajectory's energy.", "known_errors": ["Against 15 barriers of small molecules on Ru, Rh, Ir and NiAl, derived from measurements (three are those of functionals that match molecular beams, one of them RPBE), the mean absolute error was 0.41 eV (46% of the mean size) in rev-vdW-DF2, 0.50 (55%) in r²SCAN+rVV10, 0.35 (39%) in optB88-vdW and 0.16 (18%) in RPBE. On average rev-vdW-DF2 put the 7 from the gas 0.56 eV (77%) too low, the 5 splittings on the surface 0.29 eV (31%) too low and the 3 recombinations 0.28 eV (22%) too high. In rev-vdW-DF2, 29 differences between them of over 0.2 eV (0.87 on average) were 58% off, and 86% had the right sign. So rev-vdW-DF2 missed our pass mark (0.2 eV and 25%, with differences under 50% off and 85% right in sign). RPBE met it. Trends between faces are barely tested. No measured case had a halogen, a precursor or a large ligand, or was on Mo or a silicide.", "A random 162 steps were searched again on PET-MAD alone, about three times as hard and from another seed. In rev-vdW-DF2 its top was over 0.1 eV lower (about 14% of a typical barrier) in 24, and that much higher in 11. Only 10 of the lower ones were converged saddles that lead to the products, and those were at most 0.5 eV lower.", "As a test of the program alone, VASP made r²SCAN+rVV10 single points on the same structures for 1099 steps of smaller fragments without spin. Its barriers differed from our DFT code's by a mean 0.004 eV (0.6% of their mean size), and by at most 0.03."], "outcome": "The top is a saddle that was converged on DFT's forces, with a negative curvature along its mode. DFT relaxations from its two sides gave the structures before and after it. Those could stop at 0.05 eV/Å, so either may be a shelf and no true minimum.", "top_above_the_reactants_eV": {"rev-vdW-DF2": 1.23, "r²SCAN+rVV10": 1.21, "optB88-vdW": 1.32, "RPBE": 1.38, "range": "0.17 eV, 13% of their mean size (0.11 eV without RPBE)"}, "reaction_energy_eV": {"rev-vdW-DF2": 0.61, "r²SCAN+rVV10": 0.53, "optB88-vdW": 0.67, "RPBE": 0.78, "range": "0.25 eV, 39% of their mean size (0.14 eV without RPBE)", "signs": "agree"}, "rates": {"about": "By transition-state theory, at kT/h over the highest in free energy of the top and the two sides, with no tunnelling, diffusion or count of equivalent paths. Where two fragments meet, a constant is per site, and is to be multiplied by both coverages. The adsorbate's atoms vibrate harmonically on a rigid slab, with imaginary modes and those under 50 cm⁻¹ raised to that, which understates the entropy of what is loosely bound.", "°C": [200, 300, 400], "forward": {"rev-vdW-DF2_zero_point_change_to_the_top_eV": -0.16, "rev-vdW-DF2_prefactor_over_the_top_at_300_°C_per_s": "8.8e+11", "log10_rate_constant_per_s": {"rev-vdW-DF2": [0.5, 2.5, 4.0], "r²SCAN+rVV10": [0.7, 2.7, 4.1], "optB88-vdW": [-0.5, 1.7, 3.3], "RPBE": [-1.1, 1.2, 2.8], "range": [1.8, 1.5, 1.3], "range_without_RPBE": [1.2, 1.0, 0.8]}}, "backward": {"rev-vdW-DF2_zero_point_change_to_the_top_eV": -0.01, "rev-vdW-DF2_prefactor_over_the_top_at_300_°C_per_s": "8.9e+12", "log10_rate_constant_per_s": {"rev-vdW-DF2": [6.4, 7.5, 8.4], "r²SCAN+rVV10": [5.7, 7.0, 7.9], "optB88-vdW": [6.0, 7.3, 8.2], "RPBE": [6.6, 7.8, 8.6], "range": [0.9, 0.8, 0.7], "range_without_RPBE": [0.7, 0.5, 0.5]}}}, "in_rev-vdW-DF2": {"apart": {"CH3O*": "O to 2 Al and 1 Ni", "HCHO*": "C to 1 Ni; O to 2 Al", "H*": "H to 1 Al and 2 Ni"}, "along_the_path": {"before": {"eV_against_the_top_on_the_structures_mesh": -1.25, "parting_C1–H4_Å": 1.1, "bonded": "O to 2 Al and 1 Ni"}, "top": {"eV_against_the_top_on_the_structures_mesh": 0.0, "parting_C1–H4_Å": 1.56, "bonded": "C to 1 Ni; H to 1 Ni; O to 2 Al"}, "after": {"eV_against_the_top_on_the_structures_mesh": -0.44, "parting_C1–H4_Å": 2.33, "bonded": "C to 1 Ni; H to 1 Al and 2 Ni; O to 2 Al"}}, "at_the_top": {"bonds_to_the_slab_Å": {"C1–Ni(s)": [2.08], "H4–Ni(s)": [1.55], "O5–Al(s)": [1.96, 1.97]}, "own_bonds_Å": {"C1–H2": 1.1, "C1–H3": 1.1, "C1–O5": 1.43}, "bader_charge_e": -1.11, "bader_charges_e": {"C1": 0.3, "H2": 0.05, "H3": 0.06, "H4": -0.12, "O5": -1.39}, "work_function_eV": {"clean": 4.89, "with_it": 4.48}, "d_band_centre_of_the_bonded_atoms_when_clean_eV": -1.53, "largest_move_of_a_slab_atom_Å": 0.38, "wavenumbers_cm-1": "976i 178 217 306 330 423 516 792 918 1124 1170 1419 1693 2954 3027", "structure_Å": "C1 0.00 0.00 1.90; H2 -0.40 -0.68 2.68; H3 0.84 0.58 2.31; H4 0.03 -1.31 1.05; O5 -1.04 0.83 1.40; Ni(s) 0.68 -0.39 -0.02; Al(s) -2.12 -0.09 0.05; Al(s) -0.43 2.15 0.07"}}, "run_times": ["a search for a fragment's poses with the learned potential PET-MAD (69 atoms): 92 s on 16 vCPUs (AMD EPYC).", "a search for a step's saddles with the learned potential PET-MAD (69 atoms): 373 s on 16 vCPUs (AMD EPYC).", "rev-vdW-DF2 search for a saddle and its ends in our DFT code, with the learned potential PET-MAD choosing the steps, 2 runs (69 atoms): 375 to 755 s each on 16 vCPUs (AMD EPYC).", "rev-vdW-DF2 relaxation of a slab in our DFT code (64 atoms): 23 s on 16 vCPUs (AMD EPYC).", "rev-vdW-DF2 single point on a slab in our DFT code, with a search for lower electronic states, 3 runs (64 to 69 atoms): 11 to 192 s each on 16 vCPUs (AMD EPYC).", "r²SCAN+rVV10 single point on a slab in our DFT code, with a search for lower electronic states, 2 runs (64 to 69 atoms): 71 to 99 s each on 16 vCPUs (AMD EPYC).", "optB88-vdW single point on a slab in our DFT code, with a search for lower electronic states, 2 runs (64 to 69 atoms): 18 to 34 s each on 16 vCPUs (AMD EPYC).", "RPBE single point on a slab in our DFT code, with a search for lower electronic states, 2 runs (64 to 69 atoms): 17 to 32 s each on 16 vCPUs (AMD EPYC).", "searches for saddles and their ends with a learned potential, and not DFT (69 atoms): 34 s on one shared H100.", "rev-vdW-DF2 force constants of an adsorbate by finite differences in our DFT code (69 atoms): 335 s on 16 vCPUs (AMD EPYC)."]}